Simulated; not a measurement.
{"formula": "Sc10Ge3As3", "space_group": "P-62m", "property": "optical response and colour of a metal", "method": {"name": "r²SCAN", "program": "dft", "known_error": "In our tests on 21 metals, its reflectance near 633 nm missed the measured one by 4 percentage points in the median, but by 19 to 28 in copper, TiN and AuAl₂, and in an earlier test by 38 in VN."}, "notes": ["The spectrum is that of independent particles, without local fields or spin–orbit coupling. The free electrons' damping isn't calculated, but taken as 0.1 eV. The transitions between bands are smeared by 0.1 eV, and their lifetimes, which would smooth peaks and dips, are left out.", "A reflectance is a flat surface's at normal incidence, and the colour is that of its mirror reflection in daylight. They and ε are means over polarisations. The film is free-standing and has that mean ε, and the sunlight is AM1.5G. The sphere is far smaller than the wavelength, and a value for a range is a mean over photon energy.", "The lowest plasmon is taken as the first energy at which ε₁ rises through zero with an ε₂ under 2, or under 5 if that zero is sharp. The strongest peak of energy loss can lie far higher. Over 8 eV ε₁ often grazes zero, so the plasmon can be many eV wide, and another zero could have counted. Its energy hasn't been tested against measurement."], "values": {"unscreened_plasma_energy_of_free_electrons_eV": 2.04, "polarisation_of_plasmon_and_onset": "none, as they are those of the mean ε", "lowest_plasmon_eV": 16.35, "interband_onset_eV": null, "reflectance_percent": {"450 nm": 44, "550 nm": 42, "633 nm": 45, "650 nm": 46}, "permittivity_at_633_nm": {"ε1": 5.0, "ε2": 15}, "interband_ε2": {"0.5 eV": 41, "0.75 eV": 28, "1 eV": 19, "1.25 eV": 12, "1.5 eV": 18, "2 eV": 15, "3 eV": 12, "5 eV": 10}, "colour_CIELAB": {"L*": 72, "a*": 2, "b*": -1, "C*": 2}, "sunlight_absorbed_by_an_opaque_piece_percent": 53, "daylight_through_a_10_nm_film_percent": 31, "width_of_hyperbolic_range_eV": 0.0, "absorption_of_a_small_sphere_in_water_um2_per_um3": {"400 to 700 nm": 15, "700 to 1350 nm": 6.0}, "mean_interband_ε2_from_800_to_2500_nm": 21}, "structure": {"cell": {"a": 7.926, "c": 5.806}, "sites": [["Sc", "3f", 0.2445, 0, 0], ["Sc", "3g", 0.7546, 0, 0.5], ["Sc", "4h", "1/3", "2/3", 0.2501], ["Ge", "3f", 0.6107, 0, 0], ["As", "3g", 0.3878, 0, 0.5]], "relaxed_in": "r²SCAN", "starting_structure": "a calculated one from the Alexandria database"}, "ground_state": {"method": "r²SCAN", "program": "dft", "energy_above_hull_meV_per_atom": 3, "magnetic_order": "none"}, "notes_on_the_results": {"notes": ["The free electrons' plasma energy is 2.04 eV (2.0 across c and 2.1 along c). The mean ε₁ first rises through zero at 0.67 eV, but with an ε₂ of 31 that is too damped to count as a plasmon. The lowest zero that is sharp, or has little loss, is the plasmon at 16.35 eV.", "Up to 8 eV, the mean ε₂ of the transitions between bands has a local peak of 17 at 1.6 eV. It is already over 1 at 0.3 eV, the lowest energy that is looked at, so no onset is given. A clear window, in which it stays under 1 just above the plasmon, is looked for only where the plasmon lies under 5 eV.", "The absorption of a small sphere of it in water has no strong, clear peak between 0.5 and 5 eV, but rises to 43 μm² per μm³ by 5 eV. The sphere's plasmon needs ε₁ near −3.5 and a small ε₂.", "From 3.29 eV to 4.04 eV, ε₁ is negative for one polarisation and positive for another, and that is the widest of several such stretches. But to count as hyperbolic it has to be larger in size than ε₂ in both, and no such range is 0.05 eV wide. Within that stretch it comes nearest at 3.68 eV, where ε is 4.3 + 9.4i across c and −3.1 + 11i along c."]}, "run_times": {"this_property": ["r²SCAN single point with independent-particle optics (16 atoms, 288 k-points, 241 bands, k·p interpolation between the k-points): 3.8 min on 4 vCPUs (AMD EPYC)."]}}